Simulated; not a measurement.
{"subject": "A step of wet etching: the Hf–O bond of Hf(OSiH₃)₂(OH)–OSiH₃, attacked in water by HF₂⁻, with 3 further water molecules", "context": "The cluster is a free molecule that stands for one site of a silicate of Hf, with no lattice to hold it. A metal starts with at most four neighbours here, fewer than it has in many solids, and so may react far more easily than its film. Its levels include its uptake of water, which is taken to be fast, so they aren't like for like with a nonmetal's. It can take up only the case's own few waters, which it shares with any second metal, so it may still have too few. The etchant is met in buffered and dilute HF. Clusters and etchants are crossed systematically, so this needn't be a workable etch, and one step's rate isn't a film's etch rate.", "cluster_smiles": "[OH][Hf:1]([O][SiH3])([O][SiH3])[O:2][SiH3]", "etchant_smiles": "[F-:3].F", "numbered_atoms": "1 is the centre, 2 leaves it, and 3 or an atom like it attacks. Protons on N, O, S and halogens are free to move, so the names are of the starting forms.", "total_charge": -1, "method": {"search": "A learned potential (OrbMol-v2), with a correction for the solvent that we fitted to DFT, searched at random for the complexes, intermediates and saddles, with protons passing directly or by way of the other molecules. It kept only paths on which the named etchant breaks the named bond, though a water may bind the centre too, and which leave the cluster's other bonds whole. So an attack by another of the molecules, on another bond or on a capping group may be faster. It also left out structures with a further bridge to a metal, which can be much lower. Most of that search ran on a quicker network that we taught to copy the potential, which then refined the lowest. A second search tried more of the waters on each metal, and other ways of sharing them and their protons, at the minima and saddles of the likelier paths, and a third did so again at those that then seemed to decide the barrier. DFT converged those that seemed clearly lower, and ωB97M-V chose among them. B3LYP-D4 binds each of a metal's ligands about 10 kJ/mol more weakly than ωB97M-V. That, and its liking for H₃O⁺, were then allowed for in choosing those forms, the paths and the side wells. All structures are closed shells, so no path by way of radicals, or of the solid's own electrons and holes, was searched.", "structures_and_vibrations": "B3LYP-D4 in PySCF, in a C-PCM continuum of water with SMD's radii (but at least 2 Å for metals), then converged the lowest candidates, followed each saddle downhill to both its ends by relaxations in short steps, and gave the vibrations, by differences of its forces. Its basis is def2-SVP on H to F, and def2-TZVP on heavier atoms without the main groups' f functions, with diffuse functions on N, chalcogens and halogens. Every structure, vibration and energy here is from DFT or beyond. ", "energies": "Final energies are single points by PySCF, in the def2-TZVPD basis with density fitting, in SMD's continuum of water at 25 °C, with SMD18's radii for Br and I and at least 2 Å for each metal. Elements past Kr have def2's scalar-relativistic core potentials, and there is no other relativity, no spin–orbit coupling and no counterpoise correction. The second continuum is C-PCM, with 1.2 times the van der Waals radii (1.32 Å for H, and at least 2.4 Å for metals) and no surface tensions. The values in a vacuum are on the same structures. There most ions with two or more negative charges don't bind their last electrons, which only the basis holds in. CCSD(T) is a composite estimate of its basis limit in a vacuum, with ωB97M-V's solvation energy added: Hartree–Fock in quadruple zeta, MP2's correlation extrapolated from triple and quadruple zeta (both by PySCF), and Psi4's DLPNO-CCSD(T) less its local MP2 in triple zeta, with its normal cut-offs, but for a tight one on pairs and looser ones on triples. The bases are jun-cc-pV(n+d)Z for H, B to F and Al to Cl, cc-pwCVnZ for the d block, and aug-cc-pwCVnZ less its highest diffuse shell for the heavier p block, with core potentials from Cu on. The d block's outer cores and the heavier p block's d shells are correlated, and other cores are frozen. On 14 small reactions of ours, the local approximation was 0.014 eV (0.6% of their mean size) from canonical CCSD(T) on average, and at most 0.04 eV (3%), and bound every complex a little too weakly.", "charges_and_bond_orders": "Charges, Wiberg's bond orders (both in intrinsic atomic orbitals) and frontier levels are ωB97M-V's in SMD. Atoms are numbered by their lines in that point's own structure, and angles are in degrees.", "free_energies": "A free energy adds to each method's energy the zero-point and thermal terms of a rigid rotor and harmonic oscillator, with Grimme's free-rotor entropy for soft modes, at 1 mol/L. Each state is the lowest arrangement that was found for it, with no symmetry number or entropy of conformers, so values are for one bond. Changes of conformer and of hydrogen bonds, the moves of protons away from an intermediate's centre or within the reactants' and products' complexes, and a metal's uptake of water are all taken to be fast.", "barriers_and_rates": "The barrier is the largest rise in free energy along the path, from the separate reactants, their complex, or any intermediate that is reached before that rise's top. B3LYP-D4, with estimated thermal terms, judges which minima off the path are so reached. But where such a minimum seemed deep enough to raise the barrier, and its way in lay within about 30 kJ/mol of that top, ωB97M-V at 25 °C settles it for all methods. Every method's barrier is along the path that is lowest by ωB97M-V, which needn't be its own lowest. Rates are Eyring's, with no tunnelling or recrossing. The continuum is that of pure water at 25 °C at every temperature, which is a rough stand-in for a hot or concentrated bath, and its own entropy is counted in the energy. Bringing molecules together costs a gas's entropy here, so a barrier from the separate reactants probably grows too fast with temperature, by roughly 15 kJ/mol in 100 K, and these rates give no reliable activation energy."}, "known_errors": "These calculations missed their check against measurements, in every method. On 31 measured rates of molecules in water, ωB97M-V's barriers are 13 kJ/mol (17%) off on average, which is over a hundredfold in rate. It orders 49 of 53 clearly different pairs of molecules' rates rightly, but its differences are about as far off as the measured ones are large. Against 19 etch rates of Si, Ge and their compounds, each taken as one site's barrier, it's 27 kJ/mol (30%) off, and orders only 16 of 21 clear pairs rightly, so it doesn't predict selectivities. Its 22 activation energies are 30 kJ/mol (51%) too low on average. No molecule tested an oxidation, fluoride's attack on Si, or any bond of Si or Ge but Si–O, and nothing tested HfO₂, ZrO₂, a low-k film or any III–V compound but AlN. For metals, ωB97M-V's barriers are 15 kJ/mol (29%) too low on average for eight exchanges on dissolved Al and Ga. Against nine etch rates of metals' oxides they are 44 (54%) too low, and order only 8 of 14 clear pairs rightly. In our own tests, three new searches in place of the one, with an earlier and less thorough way of following them up, moved 102 barriers by 4 kJ/mol (6%) on average, 13 of them by over 10, and by at most 26. Converging and vibrating the structures again in a triple-zeta basis on every atom moved 21 smaller cases' barriers by 1.2 kJ/mol (1.4%) on average, and by at most 4. The forces leave out the grid's response. Adding it, on a finer grid, moved 34 structures' free energies by 0.3 kJ/mol on average (0.4% of a typical barrier), and by at most 3.", "separate_reactants": {"about": "The zero of every level is the cluster alone at 1 mol/L, and the etchant together with its waters at 1 mol/L, each in the continuum. Its metal has taken up no more water there, so the other levels include any that it then binds. The etchant's waters are arranged as in a further search, for forms with fewer hydrogen bonds, whose softer vibrations lower the free energy. ", "cluster": {"centre": "Hf2", "centre's_charge": 1.88, "centre's_neighbours": [{"atoms": "Hf2–O7", "group": "O(Si), which leaves", "length_ang": 1.974, "bond_order": 0.85, "charge": -0.94, "hydrogen_bonds_accepted": 0}, {"atoms": "Hf2–O1", "group": "OH", "length_ang": 1.988, "bond_order": 0.88, "charge": -0.87, "hydrogen_bonds_accepted": 0, "angle_from_the_leaving_atom": 110}, {"atoms": "Hf2–O3", "group": "O(Si)", "length_ang": 1.974, "bond_order": 0.84, "charge": -0.94, "hydrogen_bonds_accepted": 0, "angle_from_the_leaving_atom": 108}, {"atoms": "Hf2–O5", "group": "O(Si)", "length_ang": 1.975, "bond_order": 0.85, "charge": -0.94, "hydrogen_bonds_accepted": 0, "angle_from_the_leaving_atom": 110}], "highest_filled_eV": -10.66, "lowest_empty_eV": 0.574}, "etchant_with_its_waters": {"molecules": "HF₂⁻ + 3 H₂O", "highest_filled_eV": -11.33, "imaginary_modes_counted_as_real_per_cm": ["52i"]}}, "mechanism": "binding first: the metal takes a new group, beside its waters or in place of one, and the bond breaks afterwards", "lowest_path_found": [{"point": "the reactants' complex", "molecules": "HfSi₃H₁₅O₆⁺ + 2 F⁻ + H₂O", "free_energy_at_25_C_kJ_per_mol": {"ωB97M-V": -40.8, "PBE0-D3(BJ)": -31.2, "r²SCAN-D4": -49.0, "LC-ωPBE-D3(BJ)": -36.5, "ωB97M-V in C-PCM": -59.3}, "energy_without_thermal_terms_by_ωB97M-V_kJ_per_mol": -139.2, "centre": "Hf2", "centre's_charge": 1.73, "centre's_neighbours": [{"atoms": "Hf2–O7", "group": "O(Si), which leaves", "length_ang": 1.994, "bond_order": 0.83, "charge": -0.93, "hydrogen_bonds_accepted": 0}, {"atoms": "Hf2–O1", "group": "OH₂", "length_ang": 2.268, "bond_order": 0.36, "charge": -0.74, "hydrogen_bonds_accepted": 0, "angle_from_the_leaving_atom": 166}, {"atoms": "Hf2–O3", "group": "O(Si)", "length_ang": 1.998, "bond_order": 0.81, "charge": -0.93, "hydrogen_bonds_accepted": 0, "angle_from_the_leaving_atom": 101}, {"atoms": "Hf2–O5", "group": "O(Si)", "length_ang": 1.999, "bond_order": 0.81, "charge": -0.94, "hydrogen_bonds_accepted": 0, "angle_from_the_leaving_atom": 101}, {"atoms": "Hf2–O11", "group": "OH₂", "length_ang": 2.266, "bond_order": 0.36, "charge": -0.73, "hydrogen_bonds_accepted": 0, "angle_from_the_leaving_atom": 89}, {"atoms": "Hf2–O13", "group": "OH₂", "length_ang": 2.259, "bond_order": 0.37, "charge": -0.73, "hydrogen_bonds_accepted": 0, "angle_from_the_leaving_atom": 89}], "imaginary_modes_counted_as_real_per_cm": ["29i"]}, {"point": "saddle 1", "what": "Between the two ends of its descents, Hf2–F9 forms.", "unstable_mode_per_cm": "135i", "that_mode_mostly_changes": ["Hf2–F9"], "free_energy_at_25_C_kJ_per_mol": {"ωB97M-V": 1.8, "PBE0-D3(BJ)": 14.1, "r²SCAN-D4": -5.1, "LC-ωPBE-D3(BJ)": 5.4, "ωB97M-V in C-PCM": -28.9}, "energy_without_thermal_terms_by_ωB97M-V_kJ_per_mol": -97.1, "centre": "Hf2", "centre's_charge": 1.71, "centre's_neighbours": [{"atoms": "Hf2–O7", "group": "O(Si), which leaves", "length_ang": 2.022, "bond_order": 0.76, "charge": -0.94, "hydrogen_bonds_accepted": 0}, {"atoms": "Hf2–O1", "group": "OH₂", "length_ang": 2.183, "bond_order": 0.45, "charge": -0.74, "hydrogen_bonds_accepted": 0, "angle_from_the_leaving_atom": 97}, {"atoms": "Hf2–O3", "group": "O(Si)", "length_ang": 2.013, "bond_order": 0.77, "charge": -0.95, "hydrogen_bonds_accepted": 0, "angle_from_the_leaving_atom": 94}, {"atoms": "Hf2–O5", "group": "O(Si)", "length_ang": 2.01, "bond_order": 0.8, "charge": -0.93, "hydrogen_bonds_accepted": 0, "angle_from_the_leaving_atom": 88}, {"atoms": "Hf2–F9", "group": "F", "length_ang": 2.789, "bond_order": 0.13, "charge": -0.73, "hydrogen_bonds_accepted": 2, "angle_from_the_leaving_atom": 135}, {"atoms": "Hf2–O11", "group": "OH₂", "length_ang": 2.28, "bond_order": 0.34, "charge": -0.74, "hydrogen_bonds_accepted": 0, "angle_from_the_leaving_atom": 167}, {"atoms": "Hf2–O13", "group": "OH₂", "length_ang": 2.316, "bond_order": 0.31, "charge": -0.74, "hydrogen_bonds_accepted": 0, "angle_from_the_leaving_atom": 80}]}, {"point": "intermediate 1", "what": "an intermediate with the bond whole, and a new group other than water on the metal", "molecules": "HfSi₃H₁₃O₅F + F⁻ + 2 H₂O", "free_energy_at_25_C_kJ_per_mol": {"ωB97M-V": -72.7, "PBE0-D3(BJ)": -59.6, "r²SCAN-D4": -77.7, "LC-ωPBE-D3(BJ)": -67.7, "ωB97M-V in C-PCM": -98.8}, "energy_without_thermal_terms_by_ωB97M-V_kJ_per_mol": -177.0, "centre": "Hf2", "centre's_charge": 1.73, "centre's_neighbours": [{"atoms": "Hf2–O7", "group": "O(Si), which leaves", "length_ang": 2.075, "bond_order": 0.62, "charge": -0.98, "hydrogen_bonds_accepted": 1}, {"atoms": "Hf2–O1", "group": "OH₂", "length_ang": 2.263, "bond_order": 0.36, "charge": -0.73, "hydrogen_bonds_accepted": 0, "angle_from_the_leaving_atom": 87}, {"atoms": "Hf2–O3", "group": "O(Si)", "length_ang": 2.007, "bond_order": 0.79, "charge": -0.94, "hydrogen_bonds_accepted": 0, "angle_from_the_leaving_atom": 94}, {"atoms": "Hf2–O5", "group": "O(Si)", "length_ang": 2.011, "bond_order": 0.78, "charge": -0.94, "hydrogen_bonds_accepted": 0, "angle_from_the_leaving_atom": 93}, {"atoms": "Hf2–F9", "group": "F", "length_ang": 2.02, "bond_order": 0.63, "charge": -0.6, "hydrogen_bonds_accepted": 0, "angle_from_the_leaving_atom": 167}, {"atoms": "Hf2–O13", "group": "OH₂", "length_ang": 2.26, "bond_order": 0.37, "charge": -0.72, "hydrogen_bonds_accepted": 0, "angle_from_the_leaving_atom": 86}]}, {"point": "saddle 2", "what": "Between the two ends of its descents, Hf2–F10 forms.", "unstable_mode_per_cm": "120i", "that_mode_mostly_changes": ["Hf2–F10"], "free_energy_at_25_C_kJ_per_mol": {"ωB97M-V": -41.4, "PBE0-D3(BJ)": -22.8, "r²SCAN-D4": -43.8, "LC-ωPBE-D3(BJ)": -33.4, "ωB97M-V in C-PCM": -70.2}, "energy_without_thermal_terms_by_ωB97M-V_kJ_per_mol": -145.6, "centre": "Hf2", "centre's_charge": 1.72, "centre's_neighbours": [{"atoms": "Hf2–O7", "group": "O(Si), which leaves", "length_ang": 2.027, "bond_order": 0.75, "charge": -0.95, "hydrogen_bonds_accepted": 0}, {"atoms": "Hf2–O1", "group": "OH₂", "length_ang": 2.321, "bond_order": 0.31, "charge": -0.74, "hydrogen_bonds_accepted": 0, "angle_from_the_leaving_atom": 79}, {"atoms": "Hf2–O3", "group": "O(Si)", "length_ang": 2.018, "bond_order": 0.72, "charge": -0.97, "hydrogen_bonds_accepted": 0, "angle_from_the_leaving_atom": 95}, {"atoms": "Hf2–O5", "group": "O(Si)", "length_ang": 2.031, "bond_order": 0.75, "charge": -0.95, "hydrogen_bonds_accepted": 0, "angle_from_the_leaving_atom": 87}, {"atoms": "Hf2–F9", "group": "F", "length_ang": 2.019, "bond_order": 0.63, "charge": -0.6, "hydrogen_bonds_accepted": 0, "angle_from_the_leaving_atom": 101}, {"atoms": "Hf2–F10", "group": "F", "length_ang": 2.76, "bond_order": 0.13, "charge": -0.69, "hydrogen_bonds_accepted": 3, "angle_from_the_leaving_atom": 137}, {"atoms": "Hf2–O13", "group": "OH₂", "length_ang": 2.354, "bond_order": 0.29, "charge": -0.73, "hydrogen_bonds_accepted": 0, "angle_from_the_leaving_atom": 166}]}, {"point": "intermediate 2", "what": "an intermediate with the bond whole, and a new group other than water on the metal", "molecules": "HfSi₃H₁₁O₄F₂⁻ + 3 H₂O", "free_energy_at_25_C_kJ_per_mol": {"ωB97M-V": -104.3, "PBE0-D3(BJ)": -87.8, "r²SCAN-D4": -103.9, "LC-ωPBE-D3(BJ)": -98.9, "ωB97M-V in C-PCM": -135.1}, "energy_without_thermal_terms_by_ωB97M-V_kJ_per_mol": -207.8, "centre": "Hf2", "centre's_charge": 1.75, "centre's_neighbours": [{"atoms": "Hf2–O7", "group": "O(Si), which leaves", "length_ang": 2.093, "bond_order": 0.59, "charge": -0.99, "hydrogen_bonds_accepted": 1}, {"atoms": "Hf2–O3", "group": "O(Si)", "length_ang": 2.095, "bond_order": 0.58, "charge": -0.98, "hydrogen_bonds_accepted": 1, "angle_from_the_leaving_atom": 88}, {"atoms": "Hf2–O5", "group": "O(Si)", "length_ang": 2.017, "bond_order": 0.77, "charge": -0.95, "hydrogen_bonds_accepted": 0, "angle_from_the_leaving_atom": 94}, {"atoms": "Hf2–F9", "group": "F", "length_ang": 2.028, "bond_order": 0.62, "charge": -0.61, "hydrogen_bonds_accepted": 0, "angle_from_the_leaving_atom": 172}, {"atoms": "Hf2–F10", "group": "F", "length_ang": 2.02, "bond_order": 0.63, "charge": -0.6, "hydrogen_bonds_accepted": 0, "angle_from_the_leaving_atom": 91}, {"atoms": "Hf2–O11", "group": "OH₂", "length_ang": 2.27, "bond_order": 0.35, "charge": -0.73, "hydrogen_bonds_accepted": 0, "angle_from_the_leaving_atom": 87}]}, {"point": "saddle 3", "what": "Between the two ends of its descents, H30 moves from O12 to O7.", "unstable_mode_per_cm": "533i", "that_mode_mostly_changes": ["O7–H30", "O12–H30"], "free_energy_at_25_C_kJ_per_mol": {"ωB97M-V": -75.3, "PBE0-D3(BJ)": -64.8, "r²SCAN-D4": -85.4, "LC-ωPBE-D3(BJ)": -72.9, "ωB97M-V in C-PCM": -107.5}, "energy_without_thermal_terms_by_ωB97M-V_kJ_per_mol": -167.3, "centre": "Hf2", "centre's_charge": 1.73, "centre's_neighbours": [{"atoms": "Hf2–O7", "group": "O(Si), which leaves", "length_ang": 2.208, "bond_order": 0.41, "charge": -0.93, "hydrogen_bonds_accepted": 1}, {"atoms": "Hf2–O1", "group": "OH", "length_ang": 2.103, "bond_order": 0.62, "charge": -0.88, "hydrogen_bonds_accepted": 1, "angle_from_the_leaving_atom": 88}, {"atoms": "Hf2–O3", "group": "O(Si)", "length_ang": 2.042, "bond_order": 0.69, "charge": -0.97, "hydrogen_bonds_accepted": 0, "angle_from_the_leaving_atom": 86}, {"atoms": "Hf2–O5", "group": "O(Si)", "length_ang": 2.065, "bond_order": 0.66, "charge": -0.98, "hydrogen_bonds_accepted": 0, "angle_from_the_leaving_atom": 86}, {"atoms": "Hf2–F9", "group": "F", "length_ang": 2.016, "bond_order": 0.64, "charge": -0.6, "hydrogen_bonds_accepted": 0, "angle_from_the_leaving_atom": 178}, {"atoms": "Hf2–F10", "group": "F", "length_ang": 2.064, "bond_order": 0.54, "charge": -0.59, "hydrogen_bonds_accepted": 1, "angle_from_the_leaving_atom": 90}], "other_changing_bonds": [{"atoms": "O7–H30", "length_ang": 1.232, "bond_order": 0.39}, {"atoms": "O12–H30", "length_ang": 1.185, "bond_order": 0.44}]}, {"point": "intermediate 3", "what": "an intermediate with the bond whole, and a new group other than water on the metal", "molecules": "HfSi₃H₁₁O₄F₂⁻ + 3 H₂O", "free_energy_at_25_C_kJ_per_mol": {"ωB97M-V": -81.0, "PBE0-D3(BJ)": -64.6, "r²SCAN-D4": -81.4, "LC-ωPBE-D3(BJ)": -74.3, "ωB97M-V in C-PCM": -111.7}, "energy_without_thermal_terms_by_ωB97M-V_kJ_per_mol": -177.3, "centre": "Hf2", "centre's_charge": 1.72, "centre's_neighbours": [{"atoms": "Hf2–O7", "group": "OH(Si), which leaves", "length_ang": 2.31, "bond_order": 0.31, "charge": -0.86, "hydrogen_bonds_accepted": 0}, {"atoms": "Hf2–O1", "group": "OH", "length_ang": 2.022, "bond_order": 0.81, "charge": -0.88, "hydrogen_bonds_accepted": 0, "angle_from_the_leaving_atom": 176}, {"atoms": "Hf2–O3", "group": "O(Si)", "length_ang": 2.043, "bond_order": 0.67, "charge": -0.98, "hydrogen_bonds_accepted": 0, "angle_from_the_leaving_atom": 81}, {"atoms": "Hf2–O5", "group": "O(Si)", "length_ang": 2.039, "bond_order": 0.7, "charge": -0.98, "hydrogen_bonds_accepted": 0, "angle_from_the_leaving_atom": 88}, {"atoms": "Hf2–F9", "group": "F", "length_ang": 2.062, "bond_order": 0.54, "charge": -0.59, "hydrogen_bonds_accepted": 1, "angle_from_the_leaving_atom": 85}, {"atoms": "Hf2–F10", "group": "F", "length_ang": 2.059, "bond_order": 0.55, "charge": -0.59, "hydrogen_bonds_accepted": 1, "angle_from_the_leaving_atom": 84}]}, {"point": "saddle 4", "what": "Between the two ends of its descents, Hf2–O7 breaks.", "unstable_mode_per_cm": "81i", "that_mode_mostly_changes": ["Hf2–O7"], "free_energy_at_25_C_kJ_per_mol": {"ωB97M-V": -40.4, "PBE0-D3(BJ)": -29.6, "r²SCAN-D4": -44.7, "LC-ωPBE-D3(BJ)": -34.0, "ωB97M-V in C-PCM": -60.0}, "energy_without_thermal_terms_by_ωB97M-V_kJ_per_mol": -138.1, "centre": "Hf2", "centre's_charge": 1.81, "centre's_neighbours": [{"atoms": "Hf2–O7", "group": "OH(Si), which leaves", "length_ang": 3.3, "bond_order": 0.05, "charge": -0.89, "hydrogen_bonds_accepted": 1}, {"atoms": "Hf2–O1", "group": "OH", "length_ang": 2.061, "bond_order": 0.69, "charge": -0.87, "hydrogen_bonds_accepted": 1, "angle_from_the_leaving_atom": 72}, {"atoms": "Hf2–O3", "group": "O(Si)", "length_ang": 2.021, "bond_order": 0.73, "charge": -0.97, "hydrogen_bonds_accepted": 0, "angle_from_the_leaving_atom": 68}, {"atoms": "Hf2–O5", "group": "O(Si)", "length_ang": 1.977, "bond_order": 0.86, "charge": -0.93, "hydrogen_bonds_accepted": 0, "angle_from_the_leaving_atom": 173}, {"atoms": "Hf2–F9", "group": "F", "length_ang": 2.037, "bond_order": 0.57, "charge": -0.6, "hydrogen_bonds_accepted": 1, "angle_from_the_leaving_atom": 92}, {"atoms": "Hf2–F10", "group": "F", "length_ang": 2.034, "bond_order": 0.58, "charge": -0.58, "hydrogen_bonds_accepted": 1, "angle_from_the_leaving_atom": 78}], "other_imaginary_modes_counted_as_real_per_cm": ["19i"]}, {"point": "the products' complex", "molecules": "HfSi₂H₉O₄F₂⁻ + SiH₄O + 2 H₂O", "free_energy_at_25_C_kJ_per_mol": {"ωB97M-V": -84.6, "PBE0-D3(BJ)": -70.2, "r²SCAN-D4": -87.8, "LC-ωPBE-D3(BJ)": -78.6, "ωB97M-V in C-PCM": -115.9}, "energy_without_thermal_terms_by_ωB97M-V_kJ_per_mol": -180.5, "centre": "Hf2", "centre's_charge": 1.75, "centre's_neighbours": [{"atoms": "Hf2–O7", "group": "OH(Si), which leaves", "length_ang": 4.046, "bond_order": 0, "charge": -0.93, "hydrogen_bonds_accepted": 1}, {"atoms": "Hf2–O1", "group": "OH₂", "length_ang": 2.269, "bond_order": 0.35, "charge": -0.73, "hydrogen_bonds_accepted": 0}, {"atoms": "Hf2–O3", "group": "O(Si)", "length_ang": 2.032, "bond_order": 0.72, "charge": -0.97, "hydrogen_bonds_accepted": 0}, {"atoms": "Hf2–O5", "group": "O(Si)", "length_ang": 2.055, "bond_order": 0.68, "charge": -0.98, "hydrogen_bonds_accepted": 0}, {"atoms": "Hf2–F9", "group": "F", "length_ang": 2.066, "bond_order": 0.54, "charge": -0.61, "hydrogen_bonds_accepted": 1}, {"atoms": "Hf2–F10", "group": "F", "length_ang": 2.003, "bond_order": 0.67, "charge": -0.59, "hydrogen_bonds_accepted": 0}, {"atoms": "Hf2–O12", "group": "OH", "length_ang": 2.104, "bond_order": 0.6, "charge": -0.86, "hydrogen_bonds_accepted": 1}]}], "barrier": {"at_25_C_kJ_per_mol": {"ωB97M-V": 63.9, "PBE0-D3(BJ)": 58.2, "r²SCAN-D4": 59.1, "LC-ωPBE-D3(BJ)": 65.0, "ωB97M-V in C-PCM": 75.2}, "range_over_the_methods_kJ_per_mol": 17.0, "that_range_as_percent_of_ωB97M-V's_barrier": 27, "by_ωB97M-V_it_runs": "from intermediate 2 to saddle 4", "its_parts_by_ωB97M-V_kJ_per_mol": {"energy_in_a_vacuum": 46.6, "the_continuum": 23.1, "zero_point_energy": -5.6, "thermal_enthalpy": -0.3, "minus_T_times_entropy": 0.2}, "the_same_rise_by_the_structures'_B3LYP-D4_kJ_per_mol": 55.3}, "rates": [{"celsius": 25, "barrier_by_ωB97M-V_kJ_per_mol": 63.9, "log10_of_the_rate_per_second_with_1_mol_per_L_of_etchant": {"ωB97M-V": 1.6, "PBE0-D3(BJ)": 2.6, "r²SCAN-D4": 2.4, "LC-ωPBE-D3(BJ)": 1.4, "ωB97M-V in C-PCM": -0.4}}, {"celsius": 80, "barrier_by_ωB97M-V_kJ_per_mol": 64.2, "log10_of_the_rate_per_second_with_1_mol_per_L_of_etchant": {"ωB97M-V": 3.4, "PBE0-D3(BJ)": 4.2, "r²SCAN-D4": 4.1, "LC-ωPBE-D3(BJ)": 3.2, "ωB97M-V in C-PCM": 1.7}}], "net_reaction": {"about": "That bond's reaction with the neutral reagent, between separate molecules in the continuum with no explicit water, each at 1 mol/L but for water, which is pure. Against eight measured equilibria, ωB97M-V's net reactions are 28 kJ/mol (109%) too favourable for the four in which HF replaces a borate's OH, and 6 (47%) off on average for the rest. Against the NBS tables (Wagman et al., J. Phys. Chem. Ref. Data 11, Suppl. 2, 1982), ωB97M-V in SMD hydrates a lone HF 14 kJ/mol (43%) too weakly, and a water 4 kJ/mol (16%) too strongly, which by itself makes the side with HF too high.", "smiles": "F + [OH][Hf]([O][SiH3])([O][SiH3])[O][SiH3] >> O[SiH3] + [OH][Hf]([F])([O][SiH3])[O][SiH3]", "free_energy_at_25_C_kJ_per_mol": {"ωB97M-V": -35.5, "PBE0-D3(BJ)": -33.9, "r²SCAN-D4": -37.7, "LC-ωPBE-D3(BJ)": -36.6, "CCSD(T)": -31.3, "ωB97M-V in C-PCM": -28.4}, "energy_without_thermal_terms_by_ωB97M-V_kJ_per_mol": -32.3}, "other_saddles_or_held_points": {"about": "These are the structures' own B3LYP-D4 energies, with no thermal terms, above the reactants' complex. None is on the paths above.", "list": [{"between": ["intermediate 2", "an intermediate with the bond whole, and a new group other than water on the metal"], "is_a_saddle": true, "energy_kJ_per_mol": -22.0, "changing_bonds_ang": ["O–H 1.25", "O–H 1.17"]}, {"between": ["intermediate 1", "an intermediate with the bond whole, and a new group other than water on the metal"], "is_a_saddle": true, "energy_kJ_per_mol": 8.8, "changing_bonds_ang": ["O–H 1.21", "O–H 1.21", "O–H 1.76"]}, {"between": ["the products' complex", "intermediate 2"], "is_a_saddle": true, "energy_kJ_per_mol": 19.7, "changing_bonds_ang": ["Hf–O 2.90", "O–H 1.50", "O–H 1.03"]}, {"between": ["intermediate 1", "an intermediate with the bond whole, and a new group other than water on the metal"], "is_a_saddle": true, "energy_kJ_per_mol": 32.6, "changing_bonds_ang": ["Hf–F 3.15", "F–H 1.01", "O–H 1.43"]}, {"between": ["intermediate 3", "intermediate 1"], "is_a_saddle": true, "energy_kJ_per_mol": 35.6, "changing_bonds_ang": ["Hf–F 2.73", "F–H 1.09", "O–H 1.27"]}, {"between": ["the reactants' complex", "an intermediate with the bond whole, and a new group other than water on the metal"], "is_a_saddle": true, "energy_kJ_per_mol": 69.3, "changing_bonds_ang": ["Hf–F 2.89", "O–H 1.07", "F–H 1.33"]}]}, "starts_in_the_search": 8645, "series": ["M(OSiH₃)₂(OH)–OSiH₃, in which what changes is the element M", "Hf(OSiH₃)₂(OH)–OSiH₃ with each etchant"], "structures_ang": {"the separate cluster": ["O -0.761 1.663 2.297", "Hf -0.281 0.534 0.733", "O -0.406 1.582 -0.936", "Si -0.397 2.247 -2.426", "O -1.557 -0.973 0.693", "Si -2.370 -2.359 0.408", "O 1.567 -0.136 0.908", "Si 3.041 -0.835 0.879", "H -0.296 2.467 2.571", "H 0.920 2.038 -3.082", "H -1.450 1.631 -3.275", "H -0.655 3.708 -2.338", "H -1.476 -3.373 -0.212", "H -2.900 -2.913 1.681", "H -3.511 -2.110 -0.511", "H 3.834 -0.413 2.063", "H 3.779 -0.439 -0.350", "H 2.916 -2.316 0.897"], "the reactants' complex": ["O 1.332 -1.019 0.228", "Hf -0.540 0.156 -0.280", "O -1.603 -1.478 0.156", "Si -1.929 -3.057 0.373", "O -0.189 -0.239 -2.208", "Si 0.391 -1.161 -3.418", "O -1.984 1.524 -0.413", "Si -2.867 2.863 -0.137", "F 1.363 -0.917 2.795", "F 3.187 0.687 -0.327", "O -0.421 0.578 1.943", "O 3.477 0.718 2.363", "O 0.990 1.812 -0.428", "H 2.150 -0.502 -0.033", "H -2.683 -3.603 -0.788", "H -2.755 -3.257 1.595", "H -0.678 -3.848 0.527", "H 1.873 -1.062 -3.501", "H 0.033 -2.591 -3.218", "H -0.176 -0.720 -4.722", "H -4.254 2.503 0.266", "H -2.945 3.702 -1.363", "H -2.266 3.683 0.949", "H 1.415 -1.134 1.222", "H 0.292 0.007 2.415", "H -0.272 1.499 2.208", "H 2.729 0.122 2.597", "H 3.448 0.749 1.379", "H 1.956 1.456 -0.401", "H 0.929 2.528 0.223"], "saddle 1": ["O 2.124 -0.702 0.045", "Hf 0.119 -0.059 -0.533", "O -1.573 0.214 -1.588", "Si -2.577 1.223 -2.373", "O -0.522 -0.218 1.366", "Si -0.459 0.184 2.938", "O 0.400 1.915 -0.201", "Si -0.093 3.308 0.470", "F 0.668 -1.811 -2.632", "F 2.651 -2.232 1.798", "O -0.482 -2.258 -0.472", "O 0.534 -3.675 1.544", "O 1.377 0.491 -2.397", "H -0.112 -2.819 0.270", "H -3.824 0.515 -2.772", "H -2.958 2.378 -1.514", "H -1.940 1.763 -3.606", "H -1.796 0.616 3.426", "H 0.499 1.299 3.180", "H -0.025 -0.976 3.763", "H -1.243 3.097 1.393", "H -0.525 4.277 -0.575", "H 1.005 3.942 1.249", "H 2.380 -1.389 0.841", "H 1.213 -0.414 -2.820", "H -0.059 -2.522 -1.328", "H 2.881 -0.615 -0.552", "H 1.366 -3.146 1.719", "H -0.016 -3.555 2.332", "H 0.986 1.167 -2.973"], "intermediate 1": ["O 0.015 -2.012 0.789", "Hf -0.597 -0.340 -0.608", "O 0.676 -1.154 -1.929", "Si 2.124 -1.469 -2.595", "O -1.214 1.193 -1.754", "Si -1.079 2.652 -2.453", "O 0.857 0.811 0.325", "Si 2.145 1.744 -0.018", "F -2.184 -1.500 -1.074", "F -0.415 -1.872 3.228", "O -2.937 -1.741 2.590", "O -0.015 0.745 3.003", "O -1.925 0.250 1.124", "H 0.887 -2.406 0.636", "H 3.229 -1.146 -1.651", "H 2.327 -0.665 -3.831", "H 2.237 -2.908 -2.959", "H -0.346 3.604 -1.573", "H -0.341 2.562 -3.742", "H -2.423 3.228 -2.733", "H 1.993 3.101 0.574", "H 3.396 1.151 0.530", "H 2.324 1.905 -1.488", "H -0.130 -1.974 1.806", "H -2.005 -1.890 2.913", "H -3.173 -2.549 2.109", "H 0.493 0.781 2.164", "H -0.097 -0.224 3.194", "H -1.384 0.619 1.869", "H -2.436 -0.493 1.554"], "saddle 2": ["O 0.580 0.932 2.140", "Hf -0.502 -0.770 0.992", "O 0.495 -0.301 -0.698", "Si 0.972 0.176 -2.168", "O -1.897 -1.980 0.146", "Si -3.207 -2.044 -0.809", "O -1.850 0.734 0.827", "Si -2.388 1.911 -0.152", "F -0.818 -1.385 2.890", "F 2.112 -1.054 1.832", "O 1.862 2.715 0.565", "O 3.635 0.616 0.481", "O 0.658 -2.818 0.907", "H 1.393 0.415 2.349", "H 0.982 1.663 -2.272", "H 0.067 -0.347 -3.229", "H 2.350 -0.304 -2.469", "H -4.194 -0.980 -0.473", "H -3.893 -3.357 -0.666", "H -2.841 -1.877 -2.244", "H -2.442 1.460 -1.571", "H -3.757 2.343 0.243", "H -1.502 3.109 -0.099", "H 0.908 1.670 1.558", "H 2.555 2.024 0.416", "H 1.452 2.858 -0.302", "H 3.848 0.236 -0.384", "H 3.089 -0.073 0.946", "H 0.823 -3.154 0.012", "H 1.510 -2.417 1.231"], "intermediate 2": ["O 3.386 2.216 0.225", "Hf 0.006 0.026 1.305", "O -0.159 -1.837 0.360", "Si -1.280 -2.998 0.139", "O -1.970 0.132 1.696", "Si -3.520 0.380 1.279", "O -0.184 0.914 -0.581", "Si -0.523 0.367 -2.079", "F 0.434 -0.907 3.053", "F 0.475 1.806 2.136", "O 2.234 -0.095 0.891", "O 1.095 3.311 -0.752", "O 2.280 -2.224 -0.787", "H 2.609 2.699 -0.159", "H -0.898 -3.867 -1.008", "H -1.410 -3.866 1.342", "H -2.623 -2.428 -0.149", "H -4.050 1.611 1.931", "H -4.376 -0.760 1.704", "H -3.672 0.546 -0.192", "H 0.624 -0.383 -2.663", "H -1.706 -0.532 -2.099", "H -0.811 1.515 -2.982", "H 4.030 2.151 -0.496", "H 2.709 0.742 0.616", "H 0.701 3.948 -0.138", "H 0.565 2.479 -0.640", "H 2.232 -1.955 -1.717", "H 1.343 -2.194 -0.468", "H 2.462 -0.799 0.233"], "saddle 3": ["O -0.046 -0.424 2.604", "Hf 0.999 0.223 0.898", "O 0.452 2.171 1.177", "Si 0.564 3.764 0.906", "O 1.894 0.619 -0.920", "Si 1.898 0.468 -2.530", "O -0.878 0.003 -0.243", "Si -1.752 1.192 -0.982", "F 2.744 0.447 1.884", "F 1.393 -1.782 0.610", "O -1.663 -2.495 2.419", "O -1.817 -2.223 -0.179", "O 0.331 -3.502 -1.095", "H -0.458 0.247 3.166", "H -0.785 4.387 0.791", "H 1.302 4.057 -0.355", "H 1.281 4.450 2.017", "H 0.665 -0.201 -3.035", "H 3.060 -0.342 -2.998", "H 1.987 1.795 -3.204", "H -2.679 0.561 -1.955", "H -0.859 2.128 -1.706", "H -2.554 1.964 0.000", "H -1.110 -2.796 -0.596", "H -1.182 -3.281 2.719", "H -1.026 -1.722 2.549", "H 0.858 -2.893 -0.522", "H -1.802 -2.439 0.810", "H 0.553 -3.253 -2.005", "H -1.369 -1.127 -0.225"], "intermediate 3": ["O 2.595 0.466 1.928", "Hf 1.001 0.134 0.730", "O 0.103 1.962 0.880", "Si 0.052 3.579 0.918", "O 1.900 0.655 -1.024", "Si 2.059 1.631 -2.307", "O -0.915 -0.290 -0.491", "Si -1.929 0.857 -1.164", "F -0.096 -0.566 2.329", "F 1.429 -1.840 0.331", "O -1.985 -2.448 2.454", "O -1.909 -2.634 -0.276", "O 0.411 -3.982 -0.859", "H 3.406 0.894 1.621", "H -0.557 4.063 2.189", "H -0.764 4.126 -0.202", "H 1.413 4.179 0.818", "H 3.492 1.775 -2.688", "H 1.528 2.995 -2.033", "H 1.332 1.096 -3.493", "H -2.848 0.138 -2.079", "H -1.116 1.824 -1.926", "H -2.723 1.553 -0.127", "H -1.163 -3.240 -0.504", "H -1.633 -3.207 2.943", "H -1.271 -1.768 2.482", "H 0.883 -3.243 -0.407", "H -1.994 -2.690 0.709", "H 0.599 -4.770 -0.326", "H -1.298 -1.247 -0.425"], "saddle 4": ["O -1.131 -0.688 1.971", "Hf 0.470 0.286 1.110", "O 0.978 1.172 -0.633", "Si 1.205 2.512 -1.524", "O 1.973 0.422 2.387", "Si 3.449 0.435 3.078", "O -1.808 -0.218 -1.223", "Si -1.175 -0.383 -2.741", "F -0.413 2.025 1.698", "F 1.004 -1.532 0.371", "O -2.668 2.105 0.049", "O -2.453 -2.303 0.273", "O -0.211 -3.715 -0.631", "H -1.793 -0.163 2.442", "H -0.060 3.272 -1.708", "H 1.731 2.162 -2.870", "H 2.190 3.423 -0.875", "H 4.202 -0.800 2.732", "H 3.322 0.508 4.557", "H 4.236 1.608 2.615", "H 0.099 -1.143 -2.735", "H -0.942 0.983 -3.261", "H -2.133 -1.090 -3.631", "H -1.996 -1.799 1.000", "H -2.118 -1.033 -0.727", "H -1.939 2.222 0.688", "H 0.312 -2.939 -0.328", "H -1.769 -2.935 -0.045", "H -0.158 -3.688 -1.598", "H -2.406 1.294 -0.440"], "the products' complex": ["O -1.400 -0.080 0.036", "Hf 0.193 0.202 -1.553", "O 1.453 -0.626 -0.191", "Si 1.773 -1.796 0.887", "O -0.502 -1.597 -2.263", "Si -1.551 -2.821 -2.101", "O 1.250 2.343 1.713", "Si 2.798 1.995 2.158", "F -1.310 1.147 -2.610", "F 1.526 0.400 -3.036", "O -3.642 0.685 -1.326", "O 0.595 2.094 -0.723", "O -0.874 0.823 2.489", "H -2.317 0.157 -0.244", "H 3.225 -1.832 1.212", "H 1.395 -3.137 0.357", "H 1.028 -1.589 2.159", "H -1.277 -3.890 -3.101", "H -1.479 -3.445 -0.750", "H -2.959 -2.371 -2.305", "H 3.704 2.042 0.982", "H 2.881 0.646 2.774", "H 3.243 2.992 3.164", "H -2.931 0.905 -1.969", "H -1.247 0.272 0.960", "H -0.530 0.059 2.978", "H 0.113 2.875 -1.026", "H 0.997 2.261 0.714", "H -0.079 1.385 2.307", "H -4.076 -0.100 -1.694"]}, "run_times": ["search by a learned potential (OrbMol-v2) plus a model of solvation (30 atoms): 1,068 s on 32 vCPUs (AMD EPYC).", "convergence of saddles, with the descents to their ends, by B3LYP-D4 in C-PCM water, in PySCF, 16 runs (30 atoms): 534 to 1,658 s each on 16 vCPUs (AMD EPYC, Intel Xeon).", "relaxation of the lowest candidates by B3LYP-D4 in C-PCM water, in PySCF, 6 runs (30 atoms): 630 to 1,476 s each on 16 vCPUs (AMD EPYC, Intel Xeon).", "search by a learned potential (OrbMol-v2) plus a model of solvation, 7 runs (12 to 30 atoms): 118 to 3,882 s each on 16 vCPUs (AMD EPYC).", "vibrations by B3LYP-D4 in C-PCM water, in PySCF, 11 runs (30 atoms): 812 to 1,488 s each on 32 vCPUs (AMD EPYC, Intel Xeon).", "def2-TZVPD single points in PySCF, in four functionals in SMD water, and in ωB97M-V also in C-PCM and a vacuum, 16 runs (30 atoms): 743 to 1,391 s each on 8 vCPUs (AMD EPYC, Intel Xeon).", "relaxation of the lowest candidates by B3LYP-D4 in C-PCM water, in PySCF, 2 runs (14 to 18 atoms): 235 to 309 s each on 8 vCPUs (AMD EPYC).", "vibrations by B3LYP-D4 in C-PCM water, in PySCF, 2 runs (14 to 18 atoms): 201 to 305 s each on 16 vCPUs (AMD EPYC).", "relaxation of the lowest candidates by B3LYP-D4 in C-PCM water, in PySCF, 6 runs (2 to 12 atoms): 12 to 130 s each on 4 vCPUs (AMD EPYC, Intel Xeon).", "vibrations by B3LYP-D4 in C-PCM water, in PySCF, 5 runs (2 to 12 atoms): 7 to 189 s each on 4 vCPUs (AMD EPYC, Intel Xeon).", "def2-TZVPD single points in PySCF, in four functionals in SMD water, and in ωB97M-V also in C-PCM and a vacuum, 6 runs (2 to 18 atoms): 11 to 755 s each on 4 vCPUs (AMD EPYC, Intel Xeon).", "search by a learned potential (OrbMol-v2) plus a model of solvation, 2 runs (2 to 6 atoms): 11 to 18 s each on 4 vCPUs (AMD EPYC)."]}